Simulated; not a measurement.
{"formula": "Ce3AgSiS7", "space_group": "P6_3", "property": "effective masses", "method": {"name": "HSE06 without spin–orbit coupling or phonons, as the bare bands' conductivity masses, averaged over each edge's carriers at 300 K", "program": "dft", "known_error": "We have no test on magnets, and in our tests on 15 crystals without moments and with gaps over 1 eV, HSE06's electron masses were typically 10% from the measured ones, while holes' are less sure."}, "notes": ["Coordinates of k are in the reciprocal axes of the conventional cell.", "The remaining notes are on the crystal's structure and ground state.", "r²SCAN leaves the 4f electron of trivalent Ce at the Fermi level, which can make an insulator a metal. A partly filled 4f shell has several states in r²SCAN, and a calculation can end in one that is up to 0.1 eV per atom above the lowest.", "r²SCAN can choose the wrong magnetic order, or give one to a crystal that really has none."], "caution": "The crystal's structure or ground state is in some doubt; see the notes after the results.", "structure": {"cell": {"a": 10.39, "c": 5.79}, "sites": [["Ag", "2a", 0, 0, 0], ["Ce", "6c", 0.1239, 0.3599, 0.4527], ["Si", "2b", "1/3", "2/3", 0.8638], ["S", "2b", "1/3", "2/3", 0.2274], ["S", "6c", 0.0894, 0.2655, 0.9676], ["S", "6c", 0.117, 0.5913, 0.7221]], "relaxed_in": "r²SCAN", "starting_structure": "a calculated one from the Materials Project"}, "values": {"electron_mass_mₑ": 1.0, "electron_mass_in_the_lightest_direction_mₑ": 0.64, "electron_mass_in_the_heaviest_direction_mₑ": 1.5, "electron_density_of_states_mass_mₑ": 1.1, "effective_density_of_conduction_states_at_300_K_per_cm3": 2.7e+19, "hole_mass_mₑ": 2.1, "hole_mass_in_the_lightest_direction_mₑ": 1.6, "hole_mass_in_the_heaviest_direction_mₑ": 6.4, "hole_density_of_states_mass_mₑ": 2.2, "effective_density_of_valence_states_at_300_K_per_cm3": 8.2e+19}, "ground_state": {"method": "r²SCAN", "program": "dft", "energy_above_hull_meV_per_atom": 0, "magnetic_order": "ferromagnetic", "kind_of_order_is_decided_in_this_method": false}, "notes_on_the_results": {"notes": ["Electrons at 300 K, from the DFT code's levels in HSE06, without spin–orbit coupling, which isn't set up here for magnets. The sums are on a k-mesh of 1,152 points, which is filled where there are carriers. HSE06's levels were found at 57 distinct points, and give a gap of 2.73 eV. The electrons lie in two valleys at K.", "Over all their valleys, the conductivity mass is 1.54 mₑ in the ab plane and 0.64 along c, with a harmonic mean of 1.05. The density-of-states mass is 1.06 mₑ, and so the complexity factor is 1.0, which is that mass over the conductivity mass's harmonic mean in all three directions, both unrounded, to the power 3/2. Among the calculated states within 0.1 eV of the edge, the next band of its spin lies at least 0.44 eV higher at the same wavevector.", "The electrons' edge is of the majority spin. The density-of-states mass is that of one band with both spins which would hold as many carriers. The masses are averaged over any magnetic domains, with the moments held in their order, which a real crystal may have lost at 300 K.", "Holes at 300 K, from the DFT code's levels in HSE06, without spin–orbit coupling, which isn't set up here for magnets. The sums are on a k-mesh of 800 points, which is filled where there are carriers. HSE06's levels were found at 91 distinct points, and give a gap of 2.72 eV. The holes lie in two valleys near k = (0, 0, 0.17).", "Over all their valleys, the conductivity mass is 1.56 mₑ in the ab plane and 6.36 along c, with a harmonic mean of 2.09. The density-of-states mass is 2.21 mₑ, and so the complexity factor is 1.1, which is that mass over the conductivity mass's harmonic mean in all three directions, both unrounded, to the power 3/2. Somewhere among the calculated states within 0.1 eV of the edge, the band meets the next of its spin.", "The holes' edge is of the majority spin. The density-of-states mass is that of one band with both spins which would hold as many carriers. The masses are averaged over any magnetic domains, with the moments held in their order, which a real crystal may have lost at 300 K.", "The remaining notes are on the crystal's structure and ground state.", "The magnetic order is undecided, since the lowest states are too close to rank with confidence.", "Beside the open 4f shell of trivalent Ce, the gap in r²SCAN usually opens at the 4f levels, and one of this size was typically a third of HSE06's in our tests."]}, "run_times": {"this_property": ["HSE06 single point with band energies, 23 runs (24 atoms, 16 k-points, spin-polarised): from 25 min (bands at 4 k-points) to 69 min (bands at 6 k-points) on 16 vCPUs (AMD EPYC), summing to 19 h."]}}